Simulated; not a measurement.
{"formula": "Ba2MgWO6", "space_group": "Fm-3m", "property": "an insulator's band gap by Slater's half-occupation idea, a semilocal stand-in for GW", "method": {"name": "the DFT-1/2 method, starting from the crystal as relaxed in r²SCAN", "program": "VASP 6.6.1; Quantum ESPRESSO 7.5 for the free atoms' tabulated potentials", "run_in": "PBEsol-1/2", "in_general": "Ferreira, Marques and Teles's method (2008) adds to PBEsol the change in an atom's potential on losing half an electron, cut off to give the widest gap. It is self-consistent, without spin–orbit coupling. Quantum ESPRESSO's atomic code gives that change in the potential, and VASP the levels. Our own scripts trim the change, add it to the PAW data, choose the shells and radii, and find the band edges.", "caveats": ["Its base functional and its rule for d shells were kept here partly because the alternatives overshot measured gaps further, and this crystal may have been among those compared."]}, "structure": {"cell": {"a": 8.113}, "sites": [["Ba", "8c", 0.25, 0.25, 0.25], ["Mg", "4a", 0, 0, 0], ["W", "4b", 0.5, 0.5, 0.5], ["O", "24e", 0.262, 0, 0]], "relaxed_in": "r²SCAN", "starting_structure": "a measured one from the Crystallography Open Database"}, "values": {"band_gap_in_PBEsol-1/2_in_eV": 4.59, "excess_of_the_least_direct_gap_over_the_band_gap_in_PBEsol-1/2_in_eV": 0.03}, "notes_on_the_results": {"notes": ["Band gap in PBEsol-1/2, by VASP, on the structure that r²SCAN gave: 4.59 eV, indirect, from Γ to X. The least direct gap is 4.62 eV, at X.", "In plain PBEsol, the valence top's projection on the atoms' orbitals is 100% O p. Half an electron was taken from O 2p.", "The radius was scanned on a coarser k-mesh, where plain PBEsol gives a gap of 2.91 eV. With O 2p's potential cut off at 1.24, 1.45 and 1.70 Å, the gap is 4.44, 4.59 and 4.24 eV, so 1.41 Å was taken, at the peak of a curve through those.", "With the correction, the projection is 100% O p at the valence top, and 81% W d and 15% O p at the conduction bottom.", "Band gap in r²SCAN itself, by our DFT code in the ground state: 3.33 eV, indirect, from Γ to X."]}, "run_times": {"this_calculation": ["VASP, PBEsol-1/2 ground state and band-edge search, with the coarser runs that choose the correction (10 atoms, 4×4×4 k-mesh): 1.7 min on 16 vCPUs (AMD EPYC)."]}}